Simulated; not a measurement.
{"formula": "TiV2Rh", "space_group": "F-43m", "property": "optical response and colour of a metal", "method": {"name": "r²SCAN", "program": "dft", "known_error": "In our tests on 21 metals, its reflectance near 633 nm missed the measured one by 4 percentage points in the median, but by 19 to 28 in copper, TiN and AuAl₂, and in an earlier test by 38 in VN."}, "notes": ["The spectrum is that of independent particles, without local fields or spin–orbit coupling. The free electrons' damping isn't calculated, but taken as 0.1 eV. The transitions between bands are smeared by 0.1 eV, and their lifetimes, which would smooth peaks and dips, are left out.", "A reflectance is a flat surface's at normal incidence, and the colour is that of its mirror reflection in daylight. They and ε are means over polarisations. The film is free-standing and has that mean ε, and the sunlight is AM1.5G. The sphere is far smaller than the wavelength, and a value for a range is a mean over photon energy. The dip is the lowest clear local minimum from 390 to 750 nm, and its place is only rough.", "These are the figures of the magnetic order that is given, and can change much with that order. The plasma energy and colour can be far off if the moments are false.", "The lowest plasmon is taken as the first energy at which ε₁ rises through zero with an ε₂ under 2, or under 5 if that zero is sharp. The strongest peak of energy loss can lie far higher. Over 8 eV ε₁ often grazes zero, so the plasmon can be many eV wide, and another zero could have counted. Its energy hasn't been tested against measurement.", "The remaining notes are on the crystal's structure and ground state.", "r²SCAN can give a metal moments that are too large, or that the real one lacks, and can choose the wrong order."], "values": {"unscreened_plasma_energy_of_free_electrons_eV": 4.19, "lowest_plasmon_eV": 10.0, "interband_onset_eV": null, "reflectance_percent": {"450 nm": 59, "550 nm": 65, "633 nm": 57, "650 nm": 56}, "permittivity_at_633_nm": {"ε1": 8.3, "ε2": 30}, "dip_in_reflectance": {"wavelength_nm": 650, "reflectance_percent": 56}, "interband_ε2": {"0.5 eV": 90, "0.75 eV": 54, "1 eV": 46, "1.25 eV": 39, "1.5 eV": 39, "2 eV": 32, "3 eV": 19, "5 eV": 10}, "colour_CIELAB": {"L*": 84, "a*": -7, "b*": 3, "C*": 7}, "sunlight_absorbed_by_an_opaque_piece_percent": 37, "daylight_through_a_10_nm_film_percent": 11, "absorption_of_a_small_sphere_in_water_um2_per_um3": {"400 to 700 nm": 10, "700 to 1350 nm": 3.7}, "mean_interband_ε2_from_800_to_2500_nm": 49}, "structure": {"cell": {"a": 6.095}, "sites": [["Ti", "4a", 0, 0, 0], ["V", "4b", 0.5, 0.5, 0.5], ["V", "4c", 0.25, 0.25, 0.25], ["Rh", "4d", 0.75, 0.75, 0.75]], "relaxed_in": "r²SCAN", "starting_structure": "a calculated one from the Open Quantum Materials Database"}, "ground_state": {"method": "r²SCAN", "program": "dft", "energy_above_hull_meV_per_atom": 67, "magnetic_order": "ferrimagnetic"}, "notes_on_the_results": {"notes": ["The mean ε₁ first rises through zero at 1.13 eV, but with an ε₂ of 42 that is too damped to count as a plasmon. The lowest zero that is sharp, or has little loss, is the plasmon at 10.00 eV.", "Up to 8 eV, the mean ε₂ of the transitions between bands has a local peak of 40 at 2.2 eV. It is already over 1 at 0.3 eV, the lowest energy that is looked at, so no onset is given. A clear window, in which it stays under 1 just above the plasmon, is looked for only where the plasmon lies under 5 eV.", "Between 0.5 and 5 eV, a small sphere of it in water absorbs with its most prominent peak at 1.84 eV, where its cross-section for each volume is 6.7 μm² per μm³ and ε is 3.9 + 27i. By 5 eV that cross-section has risen further, to 47. The sphere's plasmon needs ε₁ near −3.5 and a small ε₂."]}, "run_times": {"this_property": ["r²SCAN single point with independent-particle optics (4 atoms, 16×16×16 k-mesh, 67 bands, k·p interpolation between the k-points, spin-polarised): 1.7 min on 4 vCPUs (AMD EPYC)."]}}